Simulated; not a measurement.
{"formula": "K2MgS2", "space_group": "Ibam", "property": "refractive index and optical absorption", "method": {"name": "r²SCAN+rVV10 by independent particles, moved to HSE06's gap, without excitons, local fields, phonons or spin–orbit coupling", "program": "dft", "known_error": "In our tests on 54 crystals with direct gaps over 1.2 eV, it missed the refractive index measured below the gap by 3% on average, while Abbe numbers were about a quarter too high, and absorption near the edge was often only half the measured."}, "notes": ["The onsets share the error of HSE06's gap. In our tests on 150 semiconductors to which it gave 1 to 4 eV, HSE06 missed the measured gap by 0.3 eV on average, and was up to about 1 eV too narrow in ionic ones.", "The remaining notes are on the crystal's structure and ground state.", "The gap in r²SCAN+rVV10 is typically 20 to 30% too narrow, by our tests."], "structure": {"cell": {"a": 6.902, "b": 12.542, "c": 6.259}, "sites": [["K", "8j", 0.1518, 0.3519, 0], ["Mg", "4a", 0, 0, 0.25], ["S", "8j", 0.1974, 0.1037, 0]], "relaxed_in": "r²SCAN+rVV10", "starting_structure": "a calculated one, made by putting other elements into a structure from the Materials Project or the Crystallography Open Database and relaxing it with the learned potential PET-OMat"}, "values": {"refractive_index_at_long_wavelengths": 1.84, "electronic_permittivity": 3.4, "refractive_index_at_589_nm": 1.9, "refractive_index_at_589_nm_by_polarisation": {"along a": 1.9, "along b": 1.88, "along c": 1.91}, "birefringence_at_long_wavelengths": 0.028, "birefringence_at_589_nm": 0.033, "abbe_number": 22, "onset_of_direct_absorption_at_1_per_μm_eV": 4.36, "onset_above_band_gap_eV": 0.37, "onset_of_direct_absorption_at_10_per_μm_eV": 5.09, "direct_absorption_at_589_nm_per_μm": 0, "efficiency_of_an_ideal_solar_cell_0.5_μm_thick_by_direct_absorption_percent": 0.0}, "ground_state": {"method": "r²SCAN+rVV10", "program": "dft", "energy_above_hull_meV_per_atom": 0, "magnetic_order": "none"}, "notes_on_the_results": {"notes": ["Every transition is moved up by 0.53 eV, which makes the least direct gap 4.25 eV, as in HSE06. The band gap in HSE06 is 3.98 eV, and without phonons nothing is absorbed between the two.", "The transition across r²SCAN+rVV10's least direct gap, at Γ, is forbidden or nearly so: its Kane energy 2|p|²/m is under 0.01 eV. The first transition at that point whose mean Kane energy is 1 eV or more lies 0.09 eV higher.", "The polarisations' onsets lie close together: their spread, from where one reaches 1 per μm to where all do, is 0.08 eV.", "Up to 11 eV, the mean ε₂, smoothed by 0.1 eV, has peaks of 5.8 at 6.5 eV and 5.6 at 7.9 eV."]}, "run_times": {"this_property": ["HSE06 single point with band energies (10 atoms, 3×3×3 k-mesh, bands at 5 k-points): 11 s on 16 vCPUs (AMD EPYC).", "r²SCAN+rVV10 single point with independent-particle optics (10 atoms, 72 k-points, 36-point k-mesh for the optics, 89 bands, k·p interpolation between the k-points): 28 s on 4 vCPUs (Intel Xeon).", "r²SCAN+rVV10 single point with independent-particle optics (10 atoms, 72 k-points, 1 k-point for the optics, 25 empty bands): 18 s on 4 vCPUs (Intel Xeon).", "Together these used 6.0 vCPU-minutes."]}}